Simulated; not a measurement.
{"molecule": "Cr(CO)5(NH3)", "what": "The cross section and rate for the ionisation of amminepentacarbonylchromium by electrons, with its polarisability, in the gas", "formula": "C5H3CrNO5", "ligands": {"CO": "carbonyl", "NH3": "ammine"}, "about": "Each species is calculated as one molecule in vacuum, in its lowest form found. Molecules are chosen to fill series, and some have never been made.", "series": ["The ions of M(CO)5(NH3), in the gas", "The ions of Cr(CO)5L (L neutral), in the gas"], "method": {"structure": "The lowest form found of the neutral, a singlet, from starts that the learned potential OrbMol-v2 proposed. It was relaxed in ωB97X-D3(BJ), in PySCF.", "cross_section": "The binary-encounter-Bethe (BEB) model of Kim and Rudd (Phys. Rev. A 50, 3954), a formula with no fitted constant, on the binding and kinetic energies of Hartree–Fock orbitals from PySCF 2.15.1. Those are in def2-TZVP. The level with the largest share (99%) of the orbital that ωB97X-D3(BJ)'s ion lacks is moved to ωB97M-V's vertical ionisation energy, as is any that lies above that, and the others keep Hartree–Fock's energies, which are often too deep. The rates depend strongly on those levels, so they're rougher than the peak. It's the total over all the ions that a collision gives, but leaves out excitation followed by autoionisation. Orbitals of like energies are listed together. Atoms beyond Ne have that basis uncontracted, and SBKJC core potentials, after Huo and Kim (Chem. Phys. Lett. 319, 576). Ionisation from those cores is left out.", "on_G₀W₀'s_levels": "The same sum, on ωB97X-D3(BJ)'s orbitals in that basis, with their binding energies from PySCF's G₀W₀ (density-fitted, by analytic continuation), and with no level moved. Each estimates a band of the photoelectron spectrum, without spin–orbit coupling, though beyond about 20 eV a real band often breaks up into satellites. Levels that DFT puts deeper than 40 eV only keep DFT's energies, and are marked so. A level's make-up is Löwdin's, in the free atoms' orbitals.", "dipole_and_polarisability": "ωB97M-V without its VV10 term, in PySCF, with all electrons in x2c-TZVPPall and diffuse functions. The polarisability is the electronic part alone, from the dipole in small static fields."}, "checks_against_measurements": ["On 1 measured peak cross section of a transition metal's compound, BEB on Hartree–Fock's levels is off by 0.30 Å² (2.0%), but that is too few to judge. BEB on G₀W₀'s levels is off by 9.7%.", "The rates, and the cross sections away from the peak, aren't checked.", "On 23 measured first photoelectron bands of transition metals' compounds (mostly closed shells), G₀W₀ is off by a mean of 0.25 eV (2.6%) and at most 0.7 eV, which passes the limit of 5% that was set beforehand. Their deeper levels aren't checked.", "On 16 measured polarisabilities (of hydrides, halides, three metallocenes and OsO4), ωB97M-V is off by a mean of 0.31 Å³ (3.6%), which passes the limit of 6% that was set beforehand, as do its trends. It had no case like this one, so this counts as unchecked."], "doubts": ["Some of these results are doubtful; see the notes after them."], "vertical_ionisation_energy_eV": {"ωB97M-V": 7.26, "PBE0-D3(BJ)": 7.55, "r²SCAN-D4": 7.77, "B2GP-PLYP-D3(BJ)": 8.41}, "Hartree–Fock_orbitals_[binding_eV,kinetic_eV,electrons]": [[8.4, 81.3, 2], [8.9, 99.3, 4, "moved to the ionisation energy"], [14.4, 45.2, 2], [15.7, 54.5, 6], [16.2, 54.9, 2], [16.7, 54.4, 6], [17.1, 52.6, 6], [17.5, 49.8, 8], [19.0, 53.5, 2], [19.3, 36.5, 4], [21.3, 70.5, 4], [21.6, 69.3, 4], [22.6, 55.3, 2], [33.2, 49.1, 2], [40.6, 77.3, 10], [60.6, 83.2, 6], [95.6, 45.8, 2], [309.1, 436.2, 10], [425.0, 601.9, 2], [561.6, 794.4, 10]], "BEB_cross_section_Å²": {"8 eV": 0.171, "10 eV": 0.829, "12 eV": 1.48, "15 eV": 2.31, "20 eV": 4.9, "30 eV": 11.0, "50 eV": 17.0, "70 eV": 19.2, "100 eV": 19.8, "200 eV": 17.2, "500 eV": 10.9, "1000 eV": 6.8}, "its_peak": {"eV": 96, "Å²": 19.8}, "BEB_rate_coefficient_for_Maxwellian_electrons_m³_per_s": {"kT = 2 eV": {"value": 8.5e-16, "with_the_methods'_highest_and_lowest_ionisation_energies": [4.9e-16, 8.5e-16]}, "kT = 3 eV": {"value": 4.4e-15, "with_the_methods'_highest_and_lowest_ionisation_energies": [3.1e-15, 4.4e-15]}, "kT = 5 eV": {"value": 2.2e-14, "with_the_methods'_highest_and_lowest_ionisation_energies": [1.8e-14, 2.2e-14]}, "kT = 10 eV": {"value": 1.1e-13, "with_the_methods'_highest_and_lowest_ionisation_energies": [1e-13, 1.1e-13]}}, "on_G₀W₀'s_levels": {"G₀W₀_levels_[binding_eV,kinetic_eV,electrons,make-up]": [[7.3, 97.4, 4, "68% Cr 3d, 20% O 2p"], [7.7, 89.6, 2, "63% Cr 3d, 24% O 2p"], [13.0, 47.5, 2, "73% N 2p"], [13.5, 55.1, 4, "35% C 2s, 34% O 2p"], [13.6, 60.7, 2, "25% C 2s, 24% Cr 3d"], [14.1, 61.7, 2, "33% Cr 3d, 27% C 2s"], [14.7, 54.8, 4, "67% O 2p, 28% C 2p"], [15.2, 55.8, 4, "72% O 2p, 26% C 2p"], [15.6, 51.7, 12, "60% O 2p, 33% C 2p"], [16.2, 57.4, 2, "49% O 2p"], [17.9, 69.6, 2, "53% O 2p, 20% O 2s"], [18.1, 38.9, 4, "61% N 2p, 29% H 1s"], [18.5, 69.3, 6, "53% O 2p"], [19.1, 53.0, 2, "31% C 2s, 24% O 2p"], [29.3, 50.1, 2, "60% N 2s, 35% H 1s"], [33.5, 78.1, 2, "58% O 2s"], [34.3, 78.5, 8, "58% O 2s"], [52.4, 82.8, 6, "98% Cr 3p", "DFT's"], [82.4, 45.5, 2, "94% Cr 3s", "DFT's"], [282.6, 435.4, 10, "99% C 1s", "DFT's"], [393.8, 601.4, 2, "100% N 1s", "DFT's"], [524.8, 793.7, 10, "100% O 1s", "DFT's"]], "BEB_cross_section_Å²": {"8 eV": 0.2, "10 eV": 0.93, "12 eV": 1.6, "15 eV": 2.78, "20 eV": 6.89, "30 eV": 14.0, "50 eV": 20.6, "70 eV": 22.8, "100 eV": 23.2, "200 eV": 19.8, "500 eV": 12.4, "1000 eV": 7.71}, "its_peak": {"eV": 90, "Å²": 23.3}, "BEB_rate_coefficient_for_Maxwellian_electrons_m³_per_s": {"kT = 2 eV": 9.8e-16, "kT = 3 eV": 5.4e-15, "kT = 5 eV": 2.9e-14, "kT = 10 eV": 1.4e-13}, "agreement": "Its first level, at 7.29 eV, is within 1% of ωB97M-V's vertical ionisation energy. Its peak is 17% above that on Hartree–Fock's levels, and its rate at kT = 3 eV is 22% above theirs."}, "in_ωB97M-V": {"dipole_moment_D": 5.72, "mean_polarisability_Å³": 18.2}, "atoms_in_ωB97X-D3(BJ)_Å": "Cr 0.000 0.000 0.000; C -1.676 -0.515 0.744; O -2.703 -0.812 1.154; C -0.882 0.677 -1.481; O -1.431 1.098 -2.401; C 0.126 -1.691 -0.866; O 0.184 -2.692 -1.419; C 1.662 0.514 -0.776; O 2.639 0.837 -1.278; C -0.142 1.703 0.842; O -0.252 2.742 1.309; N 1.053 -0.781 1.785; H 1.300 -1.760 1.690; H 1.913 -0.275 1.964; H 0.484 -0.699 2.621", "notes_on_the_results": {"doubts": ["The double hybrid lies 0.64 eV outside the other functionals' range for the vertical ionisation energy. Either side may be wrong, as where one determinant describes a species badly."]}, "run_times": ["ωB97X-D3(BJ) relaxations of a neutral species, with its vibrations, and its single points in four functionals and with spin–orbit coupling, and its ions at that structure, its Hartree–Fock orbitals and its dipole in small fields, in PySCF (15 atoms): 1,248 s on 16 vCPUs (AMD EPYC).", "ωB97X-D3(BJ) single points of a neutral and its cation, with the neutral's Hartree–Fock orbitals and G0W0 levels, in PySCF (15 atoms): 265 s on 16 vCPUs (Intel Xeon)."]}